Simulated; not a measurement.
{"formula": "Na2VF6", "space_group": "C2/m", "property": "band gap", "method": {"name": "HSE06, without phonons or spin–orbit coupling", "program": "dft", "known_error": "In our tests on 44 magnetic insulators of 3d metals, HSE06 missed the measured gap, mostly an edge of absorption, by 0.7 eV on average, and was usually too wide."}, "notes": ["The least direct gap is taken within one spin.", "Excitations within a partly filled d shell can absorb light far below this gap.", "Coordinates of k are in the reciprocal axes of the conventional cell.", "The remaining notes are on the crystal's structure and ground state.", "r²SCAN+U can choose the wrong magnetic order, or give one to a crystal that really has none.", "A U can give moments to a compound with one d electron that really has none, as it does the metal SrVO₃, and VO₂, whose ions really pair.", "With a U, an order of the d orbitals can distort a crystal far more than it really does."], "caution": "The crystal's structure or ground state is in some doubt; see the notes after the results.", "structure": {"cell": {"a": 5.351, "b": 9.169, "c": 4.607, "beta": 90.31}, "sites": [["Na", "4g", 0, 0.3333, 0], ["V", "2c", 0, 0, 0.5], ["F", "4i", 0.2869, 0, 0.7336], ["F", "8j", 0.1436, 0.141, 0.2691]], "relaxed_in": "r²SCAN+U (U = 1 eV on V)", "starting_structure": "a calculated one, made by putting other elements into a structure from the Materials Project or the Crystallography Open Database and relaxing it with the learned potential PET-OMat"}, "values": {"band_gap_eV": 3.28, "gap_type": "indirect, but nearly direct", "valence_top_at": "zone-boundary point k = (0, 1, 0)", "conduction_bottom_at": "zone-boundary point k = (0, 1, 0.5)", "least_direct_gap_eV": 3.29, "least_direct_gap_at": "zone-boundary point k = (0, 1, 0)", "sizes_of_the_largest_moments_within_atomic_spheres_μB": {"V": 0.79}}, "ground_state": {"method": "r²SCAN+U", "program": "dft", "energy_above_hull_meV_per_atom": 19, "band_gap_eV": 1.36, "magnetic_order": "ferromagnetic", "kind_of_order_is_decided_in_this_method": false}, "notes_on_the_results": {"notes": ["Both edges belong to the majority spin.", "The remaining notes are on the crystal's structure and ground state.", "The crystal's structure is within 0.1 Å of space group P-31m.", "The crystal's relaxation began in space group P-31m with 9 atoms in the primitive cell, and didn't keep that symmetry.", "The crystal lies 19 meV per atom above another structure of this formula, one built by analogy with a form of Na₂NbF₆, in space group P4_2/mnm.", "The magnetic order is undecided, since the lowest states are too close to rank with confidence.", "The gap depends on the order: in r²SCAN+U and on the same k-points, another state, with opposed spins and no net moment, has a gap that is 0.08 eV wider."]}, "run_times": {"this_property": ["HSE06 single point (9 atoms, 64 k-points, spin-polarised): 11 s on 16 vCPUs (Intel Xeon)."]}}